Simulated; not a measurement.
{"formula": "Cu2MgO4", "space_group": "I4_1/amd", "property": "effective masses", "method": {"name": "r²SCAN without spin–orbit coupling or phonons, as the bare bands' conductivity masses, averaged over each edge's carriers at 300 K", "program": "The DFT code and BoltzTraP2 26.3.1"}, "notes": ["A carrier's mass is the harmonic mean over directions.", "The distance to the next band is the least at one k-point, among the states within 0.1 eV of the edge.", "Coordinates of k are in the reciprocal axes of the conventional cell.", "The remaining notes are on the crystal's structure and ground state.", "In our tests on oxides and fluorides of Cu or Ag that is beyond divalent, the gap in r²SCAN was typically 45 to 65% narrower than HSE06's, which may itself be too wide."], "caution": "Some of these results are doubtful; see the notes after them.", "structure": {"origin_choice": 2, "cell": {"a": 5.409, "c": 10.755}, "sites": [["Cu", "8c", 0, 0, 0], ["Mg", "4b", 0, 0.25, 0.375], ["O", "16h", 0, 0.0241, 0.7466]], "relaxed_in": "r²SCAN", "starting_structure": "a calculated one from the Materials Project"}, "values": {"electron_mass_mₑ": 1.5, "electron_masses_by_direction_mₑ": {"in the ab plane": 1.0, "along c": 43}, "electron_density_of_states_mass_mₑ": 5.6, "effective_density_of_conduction_states_at_300_K_per_cm3": 3.3e+20, "conduction_bottom_at": "near k = (0.49, 0.45, 0.5)", "distance_to_the_next_conduction_band_eV": 0.0, "hole_mass_mₑ": 4.3, "hole_masses_by_direction_mₑ": {"in the ab plane": 6.6, "along c": 2.6}, "hole_density_of_states_mass_mₑ": 6.8, "effective_density_of_valence_states_at_300_K_per_cm3": 4.4e+20, "valence_top_at": "Γ", "distance_to_the_next_valence_band_eV": 0.03}, "ground_state": {"method": "r²SCAN", "program": "dft", "energy_above_hull_meV_per_atom": 46, "magnetic_order": "none"}, "notes_on_the_results": {"notes": ["The gap of these bands, 0.78 eV, is well under HSE06's with spin–orbit coupling, 2.47, but HSE06 can overstate the gaps of such compounds, so either may be the nearer.", "The remaining notes are on the crystal's structure and ground state.", "Another structure of this formula, one from the Materials Project in space group I4_1/a, lies 35 meV per atom below the crystal."], "on_the_method": {"known_error": "We have no test on bands as narrow as its holes', whose masses depend strongly on the functional, and whose real carriers often hop as small polarons."}}, "run_times": {"this_property": ["r²SCAN single point with band energies, 3 runs (14 atoms, 147 k-points): from 9 s (bands at 1 k-point) to 15 s (bands at 71 k-points) on 4 vCPUs (AMD EPYC), summing to 36 s.", "r²SCAN single point with band energies, 4 runs (14 atoms, 147 k-points): from 13 s (bands at 320 k-points) to 21 s (bands at 261 k-points) on 16 vCPUs (AMD EPYC), summing to 65 s.", "BoltzTraP2, band interpolation and Boltzmann transport (14 atoms, 8 bands, 588 irreducible k-points): 23 s on 4 vCPUs (AMD EPYC).", "Together these used 21 vCPU-minutes."]}}